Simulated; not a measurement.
{"material": "amorphous SiO₂/largely crystalline HfO₂ with an oxide layer of 50% Ga and 50% Ti", "family": "dipole layers between amorphous silica and largely crystalline hafnia", "design": {"dopant": "Ga", "codopant": "Ti", "share": 50}, "added_cations_1e14_per_cm2": {"Ga": 3.63, "Ti": 3.63}, "method": "Learned potentials made this structure. NEP89 quenched the two films, and PET-MAD relaxed them, and then, with every mass set to 25 u, melted the middle of the stack at 5000 K, held it at 3200 K for 4.5 ps, cooled it to 1400 K in 9 ps and then to 100 K, and relaxed it. r²SCAN at 500 eV (PAW, Γ point, dipole correction) then relaxed it for up to 12 steps, towards 0.12 eV/Å. Atoms tagged 0 stayed where the potentials put them, and those tagged 2 moved as one body. The undoped stacks' and crystalline oxides' values were calculated beforehand in the DFT code, with the same PAW files. A threshold shift is the vacuum step of a blank, which is the same stack with a layer of HfO₂, less this stack's.", "check_against_measurements": "This method missed its check: for six elements, differences between mean shifts were 0.32 V off, where 0.25 was allowed and predicting no change gives 0.44. That supports a large change's direction, and not its size. The other quantities are unchecked. No measured shift was compared for Ga. Measured with Ti alone, in other stacks: about +0.25 V for 1 nm of its oxide (Maeng et al., Applied Physics Letters 96, 082905, 2010).", "limits": "There is no silicon channel, gate metal or fixed charge, and the layer was put at the interface by hand. The potentials have no explicit long-range electrostatics. PET-MAD's energies favour large dipoles more than r²SCAN's do, so it probably exaggerates differences between layers. The slab's free faces can set its gap. The melt's height is fixed by an assumed volume for each oxide, which the added thickness mostly repeats.", "note": "This is one small glass. Its step scatters from glass to glass by 0.6 to 1.2 V, depending on the layer, so only the mean of many is a prediction. A state's shares are as the DFT code divides it among the atoms, and another division would give other shares.", "zero_of_the_shifts": "The blank only adds HfO₂ to HfO₂, which should shift nothing, yet its vacuum step lies 0.26 ± 0.05 V from that of the stack with no layer, for an unknown cause. So the zero of these shifts is unsure by about that much, and those from the blank were mostly more negative than the measured ones.", "threshold_shift_of_all_cells_V": {"mean": 0.102, "standard_error": 0.063, "cells": 127, "mean_from_the_stack_with_no_layer": 0.364}, "r2SCAN": {"vacuum_step_hafnia_less_silica_eV": -1.755, "slab_gap_eV": 3.53, "highest_filled_state_shares": {"O": 0.96, "Si": 0.02, "Hf": 0.01, "Ti": 0.0, "Ga": 0.01}, "lowest_empty_state_shares": {"O": 0.24, "Si": 0.0, "Hf": 0.06, "Ti": 0.68, "Ga": 0.02}, "threshold_shift_V": 0.166, "largest_force_left_eV_per_angstrom": 0.092, "dopants": {"Ga": {"effective_coordination_number": 4.35, "oxygen_bond_angstrom": 1.888, "share_of_its_oxygens_on_Si": 0.29, "share_of_its_oxygens_on_Hf": 0.57}, "Ti": {"effective_coordination_number": 4.14, "oxygen_bond_angstrom": 1.862, "share_of_its_oxygens_on_Si": 0.12, "share_of_its_oxygens_on_Hf": 0.69}}, "Si_O_Si_bridges": 43, "oxygens_on_one_Si": 10, "O_O_bonds": 0}, "structure_from_the_learned_potentials": {"cell_angstrom": [10.5, 10.5, 28.0], "elements": "O Si O O Si O O O O O O O Si Si O O Si Si O O Si O O O O O O Si Si O Si Si O Si Si Si O Si O O O Si Si O O O O O Si Si O O Si Si O O O O O O Si O O O O Si O O O O Si O O O O Hf O O Hf O O O O O O O Hf O O O O O O Hf O O O O Hf O O O Hf Hf O O Hf Hf O O O O O O O O Hf O Hf O Hf Hf O Hf O Hf O Hf O Hf Hf O Hf O O Hf O Hf Hf O O Hf O Hf Ti O Ga Ga O Ga Ti O O O O Ga Ti O O O Ti O O O O O", "tags": "1110101000100111000001001001111110110001010111110001001000010100101100101222221122111122212121221122121111222111111212221222212121112121222112111111111111111111111111", "positions_angstrom": [[2.383, 5.555, 10.064], [10.016, 7.506, 14.246], [8.104, 1.962, 12.528], [10.174, 3.996, 5.197], [4.972, 0.471, 11.006], [6.128, 1.006, 5.674], [5.468, 3.16, 12.435], [4.032, 7.667, 8.298], [0.287, 7.834, 7.512], [8.171, 8.088, 7.862], [2.765, 8.085, 10.442], [9.475, 1.37, 5.588], [5.433, 10.312, 6.569], [3.141, 4.23, 9.468], [9.056, 10.337, 11.833], [9.746, 8.594, 9.915], [9.619, 8.668, 8.262], [2.504, 10.096, 6.83], [2.319, 4.42, 5.575], [2.261, 8.677, 6.028], [0.765, 8.012, 5.968], [7.044, 7.009, 9.972], [1.303, 0.606, 6.458], [10.314, 9.224, 5.357], [5.875, 5.691, 11.878], [5.412, 8.695, 6.251], [7.575, 3.194, 5.498], [2.113, 5.548, 11.678], [2.206, 8.444, 11.883], [5.386, 1.59, 9.918], [7.203, 6.53, 11.532], [7.812, 0.796, 11.431], [10.167, 3.978, 9.735], [4.936, 7.294, 6.994], [4.87, 4.465, 11.742], [0.72, 3.28, 10.736], [6.409, 2.52, 7.801], [6.594, 1.3, 8.862], [6.242, 6.45, 7.441], [2.127, 3.027, 9.93], [8.523, 5.543, 8.42], [9.994, 9.076, 11.456], [10.264, 0.127, 6.242], [7.901, 1.138, 9.82], [3.458, 4.993, 12.383], [10.305, 5.954, 14.198], [3.123, 8.926, 13.114], [3.823, 0.906, 12.014], [9.132, 2.937, 5.905], [0.816, 5.0, 5.829], [6.099, 10.469, 8.052], [1.033, 9.52, 11.615], [6.217, 2.586, 6.176], [9.75, 4.507, 8.294], [0.914, 4.466, 11.896], [9.269, 3.171, 7.509], [0.504, 5.069, 7.427], [4.152, 6.164, 6.117], [0.719, 6.55, 5.264], [4.625, 9.658, 10.124], [3.755, 4.588, 6.348], [1.661, 6.96, 12.318], [2.544, 9.824, 8.422], [3.454, 4.271, 7.912], [9.779, 8.124, 12.756], [7.463, 6.754, 8.434], [4.578, 4.15, 10.183], [6.384, 0.123, 11.776], [3.888, 0.28, 6.428], [4.923, 3.544, 5.849], [3.528, 8.848, 9.283], [9.679, 10.195, 7.704], [8.425, 0.638, 19.134], [2.445, 2.377, 20.783], [10.219, 2.368, 20.978], [3.849, 7.618, 21.273], [2.477, 0.62, 22.734], [7.728, 0.62, 22.735], [10.225, 4.025, 17.35], [1.136, 7.828, 18.957], [10.213, 5.865, 20.982], [7.723, 4.119, 22.749], [0.86, 9.821, 17.489], [6.012, 9.955, 17.548], [1.032, 3.997, 15.877], [3.476, 2.947, 16.961], [9.096, 4.115, 21.274], [2.473, 4.117, 22.744], [0.038, 0.614, 22.793], [3.297, 8.556, 16.82], [2.436, 5.863, 20.786], [8.555, 5.663, 11.707], [7.686, 5.863, 20.788], [5.708, 0.815, 16.049], [7.695, 2.379, 20.788], [10.219, 9.363, 20.974], [0.679, 1.95, 17.664], [0.361, 6.073, 17.416], [1.186, 2.368, 22.366], [7.725, 7.616, 22.739], [8.855, 9.525, 17.17], [5.284, 7.623, 22.803], [10.285, 8.032, 17.428], [7.505, 9.264, 18.613], [9.979, 3.243, 13.785], [8.962, 4.115, 19.184], [3.849, 4.119, 21.273], [6.437, 2.371, 22.37], [4.965, 9.368, 20.982], [7.065, 7.821, 12.524], [1.172, 4.135, 18.853], [3.738, 3.991, 19.232], [3.382, 5.634, 17.335], [5.879, 2.203, 17.745], [8.802, 2.393, 17.082], [0.034, 7.616, 22.798], [2.839, 4.377, 15.491], [5.289, 0.619, 22.796], [9.101, 7.614, 21.27], [5.282, 4.119, 22.802], [4.836, 7.115, 17.184], [3.854, 0.621, 21.27], [2.473, 7.616, 22.741], [6.433, 5.868, 22.374], [4.97, 2.372, 20.981], [2.361, 2.437, 18.603], [4.962, 5.871, 20.987], [2.527, 9.296, 18.587], [2.443, 9.366, 20.785], [1.994, 5.974, 18.744], [6.936, 8.451, 14.367], [6.51, 7.28, 18.264], [1.185, 9.364, 22.366], [0.718, 8.183, 15.191], [7.695, 9.366, 20.786], [7.645, 2.532, 18.718], [0.031, 4.115, 22.8], [9.106, 0.615, 21.268], [6.435, 9.368, 22.368], [6.833, 10.34, 14.768], [8.897, 7.564, 18.982], [1.181, 5.863, 22.37], [3.72, 7.592, 19.1], [2.76, 8.154, 14.915], [3.166, 1.284, 13.706], [1.42, 1.029, 13.706], [7.166, 4.401, 15.782], [7.711, 5.813, 18.734], [4.014, 0.414, 15.133], [6.89, 2.963, 13.481], [9.91, 0.715, 16.866], [6.435, 4.352, 18.878], [6.504, 2.616, 15.262], [0.177, 1.987, 11.478], [5.533, 5.08, 16.432], [9.33, 4.868, 13.162], [10.208, 1.625, 13.288], [3.318, 2.998, 14.187], [8.359, 5.124, 16.963], [8.664, 7.796, 15.129], [4.967, 3.89, 17.835], [2.968, 6.29, 14.84], [5.356, 7.778, 15.351], [7.618, 4.61, 14.03], [3.278, 0.631, 19.052], [9.847, 0.761, 15.163]]}, "structure_after_r2SCAN": {"cell_angstrom": [10.5, 10.5, 28.0], "elements": "O Si O O Si O O O O O O O Si Si O O Si Si O O Si O O O O O O Si Si O Si Si O Si Si Si O Si O O O Si Si O O O O O Si Si O O Si Si O O O O O O Si O O O O Si O O O O Si O O O O Hf O O Hf O O O O O O O Hf O O O O O O Hf O O O O Hf O O O Hf Hf O O Hf Hf O O O O O O O O Hf O Hf O Hf Hf O Hf O Hf O Hf O Hf Hf O Hf O O Hf O Hf Hf O O Hf O Hf Ti O Ga Ga O Ga Ti O O O O Ga Ti O O O Ti O O O O O", "tags": "1110101000100111000001001001111110110001010111110001001000010100101100101222221122111122212121221122121111222111111212221222212121112121222112111111111111111111111111", "positions_angstrom": [[2.34, 5.521, 10.057], [9.925, 7.463, 14.212], [8.054, 1.935, 12.514], [10.174, 3.996, 5.197], [4.949, 0.44, 10.993], [6.128, 1.006, 5.674], [5.38, 3.112, 12.45], [4.032, 7.667, 8.298], [0.287, 7.834, 7.512], [8.171, 8.088, 7.862], [2.723, 8.062, 10.418], [9.475, 1.37, 5.588], [5.433, 10.312, 6.569], [3.101, 4.2, 9.455], [9.028, 10.312, 11.827], [9.734, 8.578, 9.908], [9.619, 8.668, 8.262], [2.504, 10.096, 6.83], [2.319, 4.42, 5.575], [2.261, 8.677, 6.028], [0.765, 8.012, 5.968], [7.025, 7.001, 9.967], [1.303, 0.606, 6.458], [10.314, 9.224, 5.357], [5.854, 5.629, 11.85], [5.412, 8.695, 6.251], [7.575, 3.194, 5.498], [2.073, 5.513, 11.668], [2.165, 8.404, 11.858], [5.376, 1.566, 9.918], [7.166, 6.491, 11.513], [7.782, 0.763, 11.422], [10.144, 3.982, 9.743], [4.936, 7.294, 6.994], [4.822, 4.426, 11.74], [0.688, 3.248, 10.721], [6.409, 2.52, 7.801], [6.594, 1.3, 8.862], [6.242, 6.45, 7.441], [2.084, 2.992, 9.897], [8.523, 5.543, 8.42], [9.963, 9.048, 11.448], [10.264, 0.127, 6.242], [7.892, 1.127, 9.823], [3.427, 4.999, 12.385], [10.216, 5.912, 14.176], [3.096, 8.869, 13.083], [3.787, 0.859, 11.996], [9.132, 2.937, 5.905], [0.816, 5.0, 5.829], [6.099, 10.469, 8.052], [0.997, 9.491, 11.625], [6.217, 2.586, 6.176], [9.75, 4.507, 8.294], [0.903, 4.406, 11.9], [9.269, 3.171, 7.509], [0.504, 5.069, 7.427], [4.152, 6.164, 6.117], [0.719, 6.55, 5.264], [4.615, 9.621, 10.122], [3.755, 4.588, 6.348], [1.598, 6.927, 12.287], [2.544, 9.824, 8.422], [3.454, 4.271, 7.912], [9.719, 8.083, 12.726], [7.463, 6.754, 8.434], [4.523, 4.1, 10.19], [6.359, 0.086, 11.768], [3.888, 0.28, 6.428], [4.923, 3.544, 5.849], [3.51, 8.833, 9.278], [9.679, 10.195, 7.704], [8.314, 0.577, 19.089], [2.308, 2.309, 20.736], [10.083, 2.301, 20.93], [3.713, 7.55, 21.226], [2.341, 0.552, 22.686], [7.592, 0.553, 22.687], [10.119, 3.971, 17.303], [1.014, 7.767, 18.903], [10.076, 5.797, 20.935], [7.586, 4.052, 22.701], [0.741, 9.764, 17.446], [5.903, 9.915, 17.52], [0.947, 3.95, 15.849], [3.377, 2.879, 16.911], [8.959, 4.048, 21.226], [2.336, 4.049, 22.696], [-0.098, 0.546, 22.745], [3.188, 8.496, 16.787], [2.3, 5.795, 20.738], [8.517, 5.623, 11.692], [7.55, 5.795, 20.74], [5.591, 0.77, 16.023], [7.559, 2.311, 20.74], [10.083, 9.296, 20.927], [0.566, 1.89, 17.605], [0.248, 6.012, 17.379], [1.05, 2.3, 22.318], [7.589, 7.548, 22.691], [8.738, 9.461, 17.131], [5.148, 7.555, 22.756], [10.173, 7.969, 17.368], [7.391, 9.201, 18.564], [9.935, 3.19, 13.755], [8.841, 4.048, 19.135], [3.712, 4.052, 21.225], [6.301, 2.303, 22.323], [4.829, 9.3, 20.934], [7.009, 7.77, 12.517], [1.053, 4.068, 18.805], [3.616, 3.912, 19.188], [3.269, 5.551, 17.308], [5.765, 2.147, 17.722], [8.681, 2.33, 17.027], [-0.102, 7.549, 22.75], [2.747, 4.324, 15.453], [5.152, 0.552, 22.748], [8.964, 7.546, 21.223], [5.145, 4.052, 22.754], [4.71, 7.047, 17.135], [3.718, 0.553, 21.222], [2.337, 7.548, 22.693], [6.296, 5.801, 22.326], [4.834, 2.304, 20.933], [2.247, 2.374, 18.548], [4.826, 5.803, 20.939], [2.398, 9.233, 18.537], [2.307, 9.299, 20.737], [1.871, 5.912, 18.702], [6.837, 8.417, 14.345], [6.386, 7.22, 18.208], [1.049, 9.296, 22.318], [0.626, 8.135, 15.158], [7.559, 9.299, 20.738], [7.534, 2.467, 18.669], [-0.105, 4.047, 22.752], [8.969, 0.548, 21.22], [6.299, 9.3, 22.32], [6.724, 10.306, 14.748], [8.772, 7.49, 18.936], [1.045, 5.796, 22.322], [3.59, 7.522, 19.056], [2.676, 8.12, 14.879], [3.086, 1.235, 13.676], [1.342, 0.945, 13.685], [7.05, 4.346, 15.752], [7.595, 5.758, 18.684], [3.896, 0.36, 15.117], [6.816, 2.898, 13.464], [9.794, 0.66, 16.817], [6.322, 4.299, 18.824], [6.375, 2.567, 15.237], [0.127, 1.951, 11.449], [5.417, 5.028, 16.385], [9.26, 4.809, 13.143], [10.15, 1.574, 13.247], [3.21, 2.952, 14.134], [8.245, 5.078, 16.923], [8.57, 7.76, 15.09], [4.852, 3.838, 17.793], [2.885, 6.258, 14.849], [5.26, 7.741, 15.319], [7.562, 4.529, 14.013], [3.144, 0.569, 19.004], [9.738, 0.698, 15.112]]}, "run_times": ["melt and quench of 2 cells with the learned potential PET-MAD, 64 runs (166 atoms): 3,446 to 5,649 s each on 4 vCPUs (AMD EPYC).", "r²SCAN relaxation, 128 runs (166 atoms): 92 to 744 s each on 16 vCPUs (AMD EPYC, Intel Xeon).", "HSE06 single point, 4 runs (166 atoms): 446 to 1,304 s each on 16 vCPUs (AMD EPYC, Intel Xeon)."]}